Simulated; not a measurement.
{"formula": "Cs3Be2Br8", "space_group": "R-3m", "property": "band gap", "method": {"name": "HSE06, without phonons or spin–orbit coupling", "program": "dft", "known_error": "In our tests HSE06 and r²SCAN disagreed on which magnets are half-metals, as on Co₂MnSi and Co₂FeSi, and we have no test of one spin's gap against measurement."}, "notes": ["HSE06 exaggerates a metal's splitting of the spins, and can make a half-metal of one that really has no such gap, or no moments.", "The calculation keeps the crystal's symmetry, so it could miss a gap that needs orbitals or charges to order, or atoms to pair.", "The remaining notes are on the crystal's structure and ground state.", "Without a U, r²SCAN+rVV10 can turn an insulating oxide or halide with moments into a metal.", "r²SCAN+rVV10 can give a metal moments that are too large, or that the real one lacks, and can choose the wrong order."], "caution": "The crystal's structure or ground state is in some doubt; see the notes after the results.", "values": {"band_gap_eV": 0.0, "gap_of_one_spin_eV": 6.19}, "structure": {"cell": {"a": 7.28, "c": 28.731}, "sites": [["Cs", "3a", 0, 0, 0], ["Cs", "6c", 0, 0, 0.2094], ["Be", "6c", 0, 0, 0.4108], ["Br", "6c", 0, 0, 0.3349], ["Br", "18h", 0.1623, 0.8377, 0.5632]], "relaxed_in": "r²SCAN+rVV10", "starting_structure": "a calculated one from the Alexandria database"}, "ground_state": {"method": "r²SCAN+rVV10", "program": "dft", "energy_above_hull_meV_per_atom": 71, "band_gap_eV": 0.0, "magnetic_order": "ferromagnetic", "kind_of_order_is_decided_in_this_method": false}, "notes_on_the_results": {"notes": ["It is a half-metal in HSE06: the majority spin has a gap of 6.19 eV, with the Fermi level about 0.1 eV above the gap's lower edge.", "In r²SCAN+rVV10 it isn't a half-metal.", "The remaining notes are on the crystal's structure and ground state.", "The magnetic order is undecided, since the lowest states are too close to rank with confidence."]}, "run_times": {"this_property": ["HSE06 single point with band energies (13 atoms, 49 k-points, bands at 5 k-points, spin-polarised): 55 s on 16 vCPUs (Intel Xeon)."]}}